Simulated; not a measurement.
{"formula": "Y2Pd9Sb3", "space_group": "C2/c", "property": "electric field gradients and quadrupole couplings", "method": {"name": "r²SCAN", "program": "our DFT code", "known_error": "In our tests on 74 crystals, 83 quadrupole couplings of various elements lay typically 10% from the measured ones, and within 25% four times in five, though small ones can be far off."}, "notes": ["The gradients are for atoms at rest. Vzz is the tensor's principal value of largest size. A coupling is the size of eQVzz/h, for the isotope's tabulated quadrupole moment Q (Stone, IAEA, INDC(NDS)-0833, 2021). A site's number counts its element's sites in the structure's order.", "Spin–orbit coupling is left out, which can move the gradients at and beside Sb. In our tests it moved some heavy elements' by next to nothing, and Bi's in Bi₂Se₃ by over half."], "caution": "Some of these results are doubtful; see the notes after them.", "structure": {"cell": {"a": 13.784, "b": 7.994, "c": 10.311, "beta": 116.19}, "sites": [["Y", "8f", 0.1712, 0.0871, 0.2496], ["Pd", "4e", 0, 0.377, 0.25], ["Pd", "8f", 0.0559, 0.0774, 0.9155], ["Pd", "8f", 0.1009, 0.3238, 0.7465], ["Pd", "8f", 0.1059, 0.4124, 0.0605], ["Pd", "8f", 0.2265, 0.4126, 0.4244], ["Sb", "4c", 0.25, 0.25, 0], ["Sb", "8f", 0.085, 0.2366, 0.4991]], "relaxed_in": "r²SCAN", "starting_structure": "a calculated one from the Alexandria database"}, "values": {"sites": {"Y": {"Vzz_1e21_V_per_m2": -1.93, "asymmetry": 0.98}, "Pd1": {"Vzz_1e21_V_per_m2": -4.85, "asymmetry": 0.32, "isotope": "105Pd", "quadrupole_coupling_size_MHz": 77.4, "highest_NQR_line_MHz": 22.8}, "Pd2": {"Vzz_1e21_V_per_m2": -3.96, "asymmetry": 0.63, "isotope": "105Pd", "quadrupole_coupling_size_MHz": 63.2, "highest_NQR_line_MHz": 17.8}, "Pd3": {"Vzz_1e21_V_per_m2": -4.97, "asymmetry": 0.34, "isotope": "105Pd", "quadrupole_coupling_size_MHz": 79.2, "highest_NQR_line_MHz": 23.2}, "Pd4": {"Vzz_1e21_V_per_m2": -3.59, "asymmetry": 0.17, "isotope": "105Pd", "quadrupole_coupling_size_MHz": 57.3, "highest_NQR_line_MHz": 17.1}, "Pd5": {"Vzz_1e21_V_per_m2": 4.8, "asymmetry": 0.99, "isotope": "105Pd", "quadrupole_coupling_size_MHz": 76.6, "highest_NQR_line_MHz": 20.3}, "Sb1": {"Vzz_1e21_V_per_m2": 8.58, "asymmetry": 0.75, "Vzz_axis": "at 88° to its shortest bond (to Pd)", "isotope": "121Sb", "quadrupole_coupling_size_MHz": 113, "highest_NQR_line_MHz": 31.0}, "Sb2": {"Vzz_1e21_V_per_m2": 4.72, "asymmetry": 0.33, "Vzz_axis": "at 81° to its shortest bond (to Pd)", "isotope": "121Sb", "quadrupole_coupling_size_MHz": 62.0, "highest_NQR_line_MHz": 18.2}}}, "ground_state": {"method": "r²SCAN", "program": "our DFT code", "energy_above_hull_meV_per_atom": 15, "magnetic_order": "none"}, "notes_on_the_results": {"notes": ["By Löwdin's projections, Sb1's p orbital along the axis of Vzz holds 1.15 electrons, and the two across it 1.18 each on average; Sb2's p orbital along the axis of Vzz holds 1.16 electrons, and the two across it 1.16 each on average. These counts move charge from anions to cations, so they compare only between sites with like neighbours, and to about 0.03 electron. In our tests an imbalance of under 0.2 electron followed the gradient poorly.", "The gradient at Pd1, Pd2, Pd3, Pd4 and Pd5 is what is left of large parts that cancel. In our repeats of gradients over 0.3 × 10²¹ V/m² that passed our other checks, our DFT code's and VASP's sizes differed by over a quarter at 3 of 36 sites of Pd and 12 of 55 of Pt.", "At Y, Pd1, Pd2, Pd3, Pd4 and Pd5, a coarser mesh of k-points may change the gradient by up to a quarter, or by 0.04 × 10²¹ V/m² where it is small.", "Where the asymmetry is near 1, Vzz's sign and axis say little."]}, "run_times": {"this_property": ["Our DFT code, r²SCAN single point with electric field gradients, 2 runs (28 atoms): 44 s (108 k-points) and 68 s (192 k-points) on 16 vCPUs (Intel Xeon).", "Our DFT code, r²SCAN single point (28 atoms, 192 k-points): 2.2 min on 16 vCPUs (Intel Xeon).", "Together these used 65 vCPU-minutes."]}}